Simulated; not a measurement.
{"material": "amorphous Hf₀.₅Ti₀.₅O₁.₇₁N₀.₁₉ on GaN", "family": "amorphous insulators on GaN and silicon carbide", "design": {"channel": "GaN", "host": "Hf", "guest": "Ti", "share": 0.5, "nitrogen": 0.1}, "what": "one cell of amorphous Hf₀.₅Ti₀.₅O₁.₇₁N₀.₁₉", "formula": "Hf17Ti17N6O59", "method": "Quenched from the melt with the learned potential PET-MAD, which also gave the vibrations, and relaxed with its cell in r²SCAN (our DFT code). The gap with vibrations is from one snapshot, so its difference from the gap at rest is noisy. A gap is at Γ. It passes over one filled level for every 20 anions, and up to as many empty ones that are spread over fewer than ten atoms. The optical permittivity is from r²SCAN in VASP.", "check_against_measurements": {"summary": "Barriers for holes were compared with 18 photoemission values from three groups, mostly of simple oxides on GaN. A change of insulator within one group's values was 0.63 eV off, against 1.03 eV for predicting no change, but among the metal oxides alone it was hardly better than predicting no change. Barriers for electrons failed the same check (1.6 eV off, no better than no change), and oxynitrides, the interface's own dipole and the other properties are unchecked.", "properties": {"barrier for holes": {"bar": "missed, with an error in a change of 0.63 eV, where 0.5 was allowed and predicting no change gives 1.03", "least_change_taken_as_resolved": "0.65 eV"}}, "failed": {"barrier for electrons": "an error in a change of 1.63 eV, against a bar of 0.50 and 1.60 for predicting no change"}}, "known_limit": "Against 12 measured cases on GaN and SiC, ten of this method's conduction edges were within about 0.8 eV, as often high as low. MgO's was about 3 eV too low, and that of an oxide of Al and Ti 1.5 eV too high. So a change in the barrier for electrons between insulators was no better than predicting none.", "caveats": ["By our own rule, a cell is partly crystallised if its cations' strongest Bragg peak is over half a perfect crystal's. Glassy ones have 0.15 to 0.4 of it, and some lie between.", "The hybrid's gaps of these glasses can miss those of real films by about 2 eV either way. Silica's is 9.9 eV against a measured 8.9 (Afanas'ev and Stesmans, 2000), and MgO's barriers on GaN are 2.3 eV for holes and 0.1 for electrons, against a measured 1.2 and 2.8 (Supardan and colleagues, 2019)."], "quench_ps": 13.8, "partly_crystallised": false, "density_g_cm3": 6.271, "optical_permittivity_zz": 4.605, "gap_ev": {"r2scan": 3.238, "hse06": 4.227, "dielectric_dependent_pbe0": 4.687, "dielectric_dependent_pbe0_with_vibrations": 4.463}, "cations": {"Hf": {"anions_around": 6.235, "median_bond_angstrom": 2.104}, "Ti": {"anions_around": 5.235, "median_bond_angstrom": 1.916}}, "largest_force_left_ev_angstrom": 0.036, "structure_from_learned_potential": {"lattice_angstrom": [[10.91, 0.0, 0.0], [0.0, 10.91, 0.0], [0.0, 0.0, 10.91]], "sites_fractional": [["O", 0.2672, 0.2675, 0.3306], ["Hf", 0.9994, 0.8203, 0.3415], ["Hf", 0.7139, 0.7823, 0.3521], ["Hf", 0.2408, 0.6073, 0.3255], ["O", 0.9968, 0.3142, 0.2625], ["O", 0.7069, 0.5555, 0.7409], ["O", 0.8176, 0.0299, 0.9001], ["Hf", 0.3342, 0.1193, 0.2286], ["Hf", 0.1062, 0.4196, 0.8526], ["Ti", 0.8708, 0.6105, 0.7767], ["O", 0.9917, 0.8536, 0.9912], ["O", 0.6948, 0.1408, 0.4441], ["Hf", 0.6355, 0.1228, 0.8356], ["Ti", 0.3345, 0.6412, 0.0002], ["O", 0.2298, 0.0543, 0.6461], ["O", 0.2782, 0.4773, 0.9574], ["O", 0.616, 0.4138, 0.5355], ["O", 0.4643, 0.0832, 0.0965], ["Ti", 0.1571, 0.3336, 0.1788], ["N", 0.9337, 0.2942, 0.8455], ["Ti", 0.9896, 0.1267, 0.2568], ["Hf", 0.0049, 0.8828, 0.8022], ["O", 0.5699, 0.9759, 0.9155], ["O", 0.1132, 0.4707, 0.4524], ["N", 0.5781, 0.8957, 0.2954], ["O", 0.195, 0.7235, 0.0093], ["O", 0.9805, 0.5475, 0.885], ["O", 0.5753, 0.8036, 0.7384], ["O", 0.3218, 0.0502, 0.8779], ["Hf", 0.6768, 0.3174, 0.3824], ["N", 0.2991, 0.2562, 0.0847], ["O", 0.7315, 0.2786, 0.2114], ["Ti", 0.4689, 0.7802, 0.2222], ["O", 0.34, 0.4825, 0.4182], ["O", 0.8295, 0.4172, 0.4281], ["O", 0.4817, 0.2491, 0.8494], ["O", 0.6087, 0.6788, 0.2139], ["Hf", 0.1819, 0.1386, 0.9768], ["O", 0.8336, 0.8128, 0.2158], ["O", 0.0519, 0.0592, 0.8787], ["N", 0.6759, 0.6449, 0.4788], ["O", 0.2014, 0.7107, 0.4826], ["Ti", 0.5598, 0.0308, 0.3941], ["O", 0.6997, 0.2268, 0.9782], ["O", 0.0707, 0.323, 0.029], ["O", 0.5758, 0.4543, 0.3035], ["Hf", 0.507, 0.5508, 0.458], ["O", 0.7762, 0.4708, 0.0635], ["O", 0.2306, 0.2655, 0.8403], ["Hf", 0.2524, 0.6666, 0.6682], ["O", 0.4284, 0.8079, 0.0547], ["N", 0.9672, 0.0204, 0.6597], ["Ti", 0.9853, 0.472, 0.3547], ["O", 0.1804, 0.5046, 0.7113], ["O", 0.3644, 0.6162, 0.1731], ["O", 0.1144, 0.2363, 0.5327], ["O", 0.9083, 0.143, 0.1065], ["O", 0.8624, 0.7741, 0.7819], ["O", 0.5142, 0.1737, 0.298], ["Hf", 0.8655, 0.314, 0.0259], ["O", 0.3591, 0.6847, 0.8289], ["O", 0.4422, 0.5841, 0.6318], ["O", 0.338, 0.9366, 0.2855], ["O", 0.7005, 0.0379, 0.1462], ["O", 0.1537, 0.7622, 0.2442], ["Ti", 0.7553, 0.5251, 0.5605], ["Ti", 0.4237, 0.9647, 0.9855], ["Ti", 0.2385, 0.3393, 0.4804], ["Ti", 0.2979, 0.8667, 0.4439], ["O", 0.8581, 0.8629, 0.4555], ["Hf", 0.3496, 0.1709, 0.7228], ["Ti", 0.1299, 0.8524, 0.0985], ["O", 0.239, 0.9788, 0.0708], ["Hf", 0.8142, 0.0284, 0.5395], ["O", 0.9575, 0.635, 0.342], ["Hf", 0.6103, 0.5095, 0.1204], ["O", 0.1348, 0.4945, 0.2204], ["Hf", 0.5362, 0.6351, 0.7818], ["O", 0.4233, 0.0007, 0.4847], ["O", 0.1301, 0.7796, 0.7375], ["Ti", 0.3921, 0.342, 0.9726], ["N", 0.0094, 0.957, 0.2078], ["O", 0.3543, 0.2919, 0.5872], ["O", 0.3635, 0.8247, 0.6043], ["O", 0.6459, 0.9266, 0.5253], ["O", 0.5245, 0.575, 0.9637], ["O", 0.7567, 0.1345, 0.6949], ["Ti", 0.5089, 0.9105, 0.631], ["O", 0.9093, 0.5686, 0.6239], ["O", 0.1366, 0.9361, 0.4416], ["O", 0.1432, 0.1463, 0.1905], ["Ti", 0.6214, 0.1771, 0.1316], ["Ti", 0.9103, 0.1343, 0.7969], ["Hf", 0.8587, 0.958, 0.085], ["O", 0.5197, 0.3516, 0.0803], ["O", 0.5071, 0.0646, 0.7007], ["O", 0.9423, 0.0973, 0.4198], ["O", 0.4055, 0.7191, 0.3775], ["Ti", 0.097, 0.0709, 0.5526]]}, "structure_after_r2scan": {"lattice_angstrom": [[10.858, 0.266, 0.045], [0.266, 10.811, 0.163], [0.045, 0.163, 11.008]], "sites_fractional": [["O", 0.2753, 0.286, 0.3252], ["Hf", 0.033, 0.8149, 0.3795], ["Hf", 0.75, 0.7546, 0.3171], ["Hf", 0.2527, 0.5972, 0.3106], ["O", 0.9766, 0.333, 0.2437], ["O", 0.7108, 0.5624, 0.7384], ["O", 0.8197, 0.0375, 0.8935], ["Hf", 0.3343, 0.1217, 0.2317], ["Hf", 0.0961, 0.4233, 0.8516], ["Ti", 0.8672, 0.6278, 0.7697], ["O", 0.0039, 0.8664, 0.987], ["O", 0.6909, 0.1393, 0.4441], ["Hf", 0.6381, 0.1273, 0.8369], ["Ti", 0.3355, 0.6322, 0.9969], ["O", 0.2292, 0.0584, 0.6523], ["O", 0.2732, 0.4737, 0.9576], ["O", 0.632, 0.4124, 0.5405], ["O", 0.4638, 0.0829, 0.0961], ["Ti", 0.1423, 0.3306, 0.1825], ["N", 0.931, 0.3015, 0.845], ["Ti", 0.9809, 0.107, 0.2586], ["Hf", 0.0104, 0.8861, 0.7979], ["O", 0.5832, 0.9766, 0.9221], ["O", 0.1086, 0.4781, 0.4379], ["N", 0.601, 0.8855, 0.3085], ["O", 0.2015, 0.7261, 0.0196], ["O", 0.9753, 0.562, 0.8808], ["O", 0.5621, 0.8021, 0.7517], ["O", 0.3181, 0.0473, 0.886], ["Hf", 0.6969, 0.3183, 0.3877], ["N", 0.2812, 0.2442, 0.0862], ["O", 0.7328, 0.2724, 0.2143], ["Ti", 0.4828, 0.7947, 0.2319], ["O", 0.3398, 0.4905, 0.4371], ["O", 0.8419, 0.4221, 0.4272], ["O", 0.4749, 0.2496, 0.8541], ["O", 0.6092, 0.6676, 0.2207], ["Hf", 0.1658, 0.139, 0.9717], ["O", 0.7992, 0.7987, 0.1476], ["O", 0.0552, 0.062, 0.8595], ["N", 0.6808, 0.6434, 0.4709], ["O", 0.1916, 0.7134, 0.4741], ["Ti", 0.5644, 0.0246, 0.3982], ["O", 0.6969, 0.2287, 0.9811], ["O", 0.0649, 0.3247, 0.0269], ["O", 0.5737, 0.4424, 0.3126], ["Hf", 0.5149, 0.5483, 0.4619], ["O", 0.7606, 0.4691, 0.0704], ["O", 0.2235, 0.2665, 0.8413], ["Hf", 0.2548, 0.6567, 0.662], ["O", 0.4348, 0.8114, 0.0657], ["N", 0.9692, 0.0223, 0.653], ["Ti", 0.9829, 0.4825, 0.34], ["O", 0.1785, 0.4997, 0.7076], ["O", 0.3752, 0.5877, 0.1674], ["O", 0.1125, 0.2453, 0.5262], ["O", 0.9259, 0.1368, 0.0968], ["O", 0.8607, 0.7941, 0.7742], ["O", 0.5093, 0.1619, 0.2958], ["Hf", 0.8592, 0.3129, 0.0338], ["O", 0.3501, 0.6736, 0.8257], ["O", 0.4488, 0.5779, 0.6346], ["O", 0.3555, 0.9332, 0.2853], ["O", 0.707, 0.0425, 0.1537], ["O", 0.1621, 0.7593, 0.251], ["Ti", 0.7645, 0.528, 0.5598], ["Ti", 0.4344, 0.9656, 0.987], ["Ti", 0.2412, 0.3432, 0.4774], ["Ti", 0.3113, 0.8604, 0.4437], ["O", 0.8581, 0.8637, 0.437], ["Hf", 0.345, 0.1718, 0.7279], ["Ti", 0.1264, 0.8551, 0.1065], ["O", 0.2213, 0.9877, 0.0839], ["Hf", 0.8141, 0.0228, 0.5403], ["O", 0.9365, 0.6533, 0.3324], ["Hf", 0.5913, 0.5066, 0.1274], ["O", 0.1341, 0.4967, 0.2124], ["Hf", 0.5347, 0.6296, 0.784], ["O", 0.4231, 0.9991, 0.4871], ["O", 0.1303, 0.7759, 0.7259], ["Ti", 0.3812, 0.3321, 0.9794], ["N", 0.9929, 0.9355, 0.2238], ["O", 0.3549, 0.2858, 0.5849], ["O", 0.3665, 0.8148, 0.5979], ["O", 0.6462, 0.9345, 0.5475], ["O", 0.5215, 0.576, 0.9641], ["O", 0.7544, 0.1431, 0.6918], ["Ti", 0.5067, 0.9139, 0.637], ["O", 0.9135, 0.5847, 0.6206], ["O", 0.1518, 0.9473, 0.4446], ["O", 0.138, 0.145, 0.2411], ["Ti", 0.6176, 0.1795, 0.1372], ["Ti", 0.909, 0.1452, 0.7891], ["Hf", 0.8517, 0.9523, 0.0733], ["O", 0.5055, 0.3466, 0.0875], ["O", 0.5049, 0.0647, 0.7098], ["O", 0.935, 0.1045, 0.422], ["O", 0.4071, 0.7131, 0.3719], ["Ti", 0.1008, 0.0798, 0.5527]]}, "run_times": ["r²SCAN and HSE06 on the channel's crystal in our DFT code (4 atoms): 11 s on 16 vCPUs (Intel Xeon).", "melt, quench and vibrations of the glass with PET-MAD, 6 runs (99 atoms): 1,106 to 1,254 s each on 4 vCPUs (Intel Xeon).", "r²SCAN relaxation of the glass in our DFT code, 6 runs (99 atoms): 275 to 883 s each on 16 vCPUs (AMD EPYC, Intel Xeon).", "levels of the glass in our DFT code, once with HSE06 and twice with dielectric-dependent PBE0, 6 runs (99 atoms): 352 to 771 s each on 16 vCPUs (AMD EPYC).", "melt and quench of the insulator on the channel with PET-MAD, 10 runs (287 atoms): 1,051 to 2,146 s each on 16 vCPUs (AMD EPYC, Intel Xeon).", "r²SCAN relaxation of the stack in our DFT code, 10 runs (377 atoms): 441 to 1,042 s each on 16 vCPUs (AMD EPYC, Intel Xeon)."]}